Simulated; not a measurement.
{"formula": "NbCo3", "space_group": "R-3m", "property": "electric field gradients and quadrupole couplings", "method": {"name": "r²SCAN", "program": "dft", "known_error": "In our tests on 74 crystals, none a known magnet or with a U, 83 quadrupole couplings lay typically 10% from the measured ones, but small ones can be far off, and in four salts with nearly degenerate d orbitals Fe's Mössbauer splittings were mostly 1.6 to 3 times too large."}, "notes": ["The gradients are for atoms at rest. Vzz is the tensor's principal value of largest size. A coupling is the size of eQVzz/h, for the isotope's tabulated quadrupole moment Q (Stone, IAEA, INDC(NDS)-0833, 2021). A site's number counts its element's sites in the structure's order.", "The gradients are those of the magnetic state, whose order, uneven filling of the orbitals or slight distortion can give a site a gradient or an asymmetry that the structure's symmetry forbids. Where it makes a site's atoms differ, the largest is given. An NQR line leaves out the hyperfine field of that order, which would split it.", "The remaining notes are on the crystal's structure and ground state.", "r²SCAN puts the magnetic metals Cr, Fe and Co too low in energy beside many of their compounds, so one that has been made can seem unstable, most of all where that element is among its competing phases.", "r²SCAN can give a metal moments that are too large, or that the real one lacks, and can choose the wrong order."], "caution": "Some of these results are doubtful; see the notes after them.", "structure": {"cell": {"a": 5.135, "c": 18.719}, "sites": [["Nb", "3a", 0, 0, 0], ["Nb", "6c", 0, 0, 0.2179], ["Co", "9e", 0.5, 0, 0], ["Co", "18h", 0.1578, 0.8422, 0.5564]], "relaxed_in": "r²SCAN", "starting_structure": "a calculated one from the Open Quantum Materials Database"}, "values": {"sites": {"Nb1": {"Vzz_1e21_V_per_m2": -1.94, "asymmetry": 0.0, "Vzz_axis": "along c", "isotope": "93Nb", "quadrupole_coupling_size_MHz": 15.0, "highest_NQR_line_MHz": 2.51}, "Nb2": {"Vzz_1e21_V_per_m2": -1.18, "asymmetry": 0.0, "Vzz_axis": "along c", "isotope": "93Nb", "quadrupole_coupling_size_MHz": 9.11, "highest_NQR_line_MHz": 1.52}, "Co1": {"Vzz_1e21_V_per_m2": -3.67, "asymmetry": 0.5, "isotope": "59Co", "quadrupole_coupling_size_MHz": 37.3, "highest_NQR_line_MHz": 7.78}, "Co2": {"Vzz_1e21_V_per_m2": 2.18, "asymmetry": 0.8, "isotope": "59Co", "quadrupole_coupling_size_MHz": 22.2, "highest_NQR_line_MHz": 4.43}}}, "ground_state": {"method": "r²SCAN", "program": "dft", "energy_above_hull_meV_per_atom": 42, "magnetic_order": "ferromagnetic"}, "notes_on_the_results": {"notes": ["By Löwdin's projections, Nb1's d orbitals hold 4.48 electrons, and dxy + dx²−y² − (dxz + dyz)/2 − dz² is −0.01, with z along the axis of Vzz; Nb2's d orbitals hold 4.46 electrons, and dxy + dx²−y² − (dxz + dyz)/2 − dz² is −0.03, with z along the axis of Vzz. These counts move charge from anions to cations, so they compare only between sites with like neighbours, and to about 0.03 electron. A positive imbalance makes Vzz more positive, but uneven p orbitals, which aren't counted, often outweigh it.", "At Co1 and Co2, a coarser mesh of k-points may change the gradient by up to a quarter, or by 0.04 × 10²¹ V/m² where it is small.", "The remaining notes are on the crystal's structure and ground state.", "Another structure of this formula, one from the Materials Project in space group P6_3mc, lies 13 meV per atom below the crystal."]}, "run_times": {"this_property": ["r²SCAN single point with electric field gradients, 2 runs (12 atoms, spin-polarised): 39 s (675 k-points) and 88 s (1,600 k-points) on 16 vCPUs (Intel Xeon).", "r²SCAN single point (12 atoms, 784 k-points, spin-polarised): 66 s on 16 vCPUs (Intel Xeon).", "Together these used 51 vCPU-minutes."]}}